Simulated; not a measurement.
{"formula": "KI", "space_group": "Fm-3m", "property": "an insulator's band gap by Slater's half-occupation idea, a semilocal stand-in for GW", "method": {"name": "the DFT-1/2 method, starting from the crystal as relaxed in r²SCAN+rVV10", "program": "VASP 6.6.1; Quantum ESPRESSO 7.5 for the free atoms' tabulated potentials", "run_in": "PBEsol-1/2", "in_general": "Ferreira, Marques and Teles's method (2008) adds to PBEsol the change in an atom's potential on losing half an electron, cut off to give the widest gap. It is self-consistent, without spin–orbit coupling. Against Tran and Blaha's measured gaps (2017), ours average 0.3 eV too wide for 32 semiconductors (at worst 1.0), and too narrow for five wide-gap oxides (0.5), seven wide-gap halides (1.0), and copper(I) oxide and halides (0.9). Quantum ESPRESSO's atomic code gives that change in the potential, and VASP the levels. Our own scripts trim the change, add it to the PAW data, choose the shells and radii, and find the band edges.", "caveats": ["Its base functional and its rule for d shells were kept here partly because the alternatives overshot measured gaps further, and this crystal may have been among those compared."]}, "structure": {"cell": {"a": 7.006}, "sites": [["K", "4a", 0, 0, 0], ["I", "4b", 0.5, 0.5, 0.5]], "relaxed_in": "r²SCAN+rVV10", "starting_structure": "a measured one from the Crystallography Open Database"}, "values": {"band_gap_in_PBEsol-1/2_in_eV": 6.0, "excess_of_the_least_direct_gap_over_the_band_gap_in_PBEsol-1/2_in_eV": 0}, "notes_on_the_results": {"notes": ["Band gap in PBEsol-1/2, by VASP, on the structure that r²SCAN+rVV10 gave: 6.00 eV, direct, at Γ.", "In plain PBEsol, the valence top's projection on the atoms' orbitals is 99% I p. Half an electron was taken from I 5p.", "The radius was scanned on a coarser k-mesh, where plain PBEsol gives a gap of 3.87 eV. With I 5p's potential cut off at 2.02, 2.37 and 2.77 Å, the gap is 5.81, 5.99 and 5.63 eV, so 2.30 Å was taken, at the peak of a curve through those.", "With the correction, the projection is 99% I p at the valence top, and 77% K s and 23% I s at the conduction bottom. Only 49% of the bottom projects on the atoms' orbitals, so much of it lies outside their spheres, which those shares don't show.", "Band gap in r²SCAN+rVV10 itself, by our DFT code in the ground state: 4.58 eV, direct, at Γ."]}, "run_times": {"this_calculation": ["VASP, PBEsol-1/2 ground state and band-edge search, with the coarser runs that choose the correction (2 atoms, 5×5×5 k-mesh): 34 s on 16 vCPUs (Intel Xeon)."]}}